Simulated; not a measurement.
{"formula": "Cs2AgInF6", "space_group": "Fm-3m", "property": "electric field gradients and quadrupole couplings", "method": {"name": "r²SCAN", "program": "dft", "known_error": "In our tests on 74 crystals, 83 quadrupole couplings of various elements lay typically 10% from the measured ones, and within 25% four times in five, though small ones can be far off."}, "notes": ["The gradients are for atoms at rest. Vzz is the tensor's principal value of largest size.", "Spin–orbit coupling is left out, which can move the gradients at and beside In. In our tests it moved some heavy elements' by next to nothing, and Bi's in Bi₂Se₃ by over half.", "The remaining notes are on the crystal's structure and ground state.", "r²SCAN puts Cu's and Ag's filled d levels too high, so such a compound's gap is typically 1 to 2 eV too narrow, and can close."], "structure": {"cell": {"a": 9.055}, "sites": [["Cs", "8c", 0.25, 0.25, 0.25], ["Ag", "4a", 0, 0, 0], ["In", "4b", 0.5, 0.5, 0.5], ["F", "24e", 0.2696, 0, 0]], "relaxed_in": "r²SCAN", "starting_structure": "a calculated one from the Materials Project"}, "values": {"sites": {"Cs": {"Vzz_1e21_V_per_m2": 0.0}, "Ag": {"Vzz_1e21_V_per_m2": 0.0}, "In": {"Vzz_1e21_V_per_m2": 0.0}, "F": {"Vzz_1e21_V_per_m2": 9.22, "asymmetry": 0.0, "Vzz_axis": "along ⟨100⟩ (towards a neighbouring In)"}}}, "ground_state": {"method": "r²SCAN", "program": "dft", "energy_above_hull_meV_per_atom": 0, "magnetic_order": "none"}, "notes_on_the_results": {"notes": ["Among the atoms of F, Vzz lies along 3 different directions.", "By Löwdin's projections, F's p orbital along the axis of Vzz holds 1.80 electrons, and the two across it 1.91 each on average. These counts move charge from anions to cations, so they compare only between sites with like neighbours, and to about 0.03 electron. In our tests an imbalance of under 0.2 electron followed the gradient poorly."]}, "run_times": {"this_property": ["r²SCAN single point with electric field gradients (10 atoms, 6×6×6 k-mesh): 9 s on 4 vCPUs (Intel Xeon).", "r²SCAN single point (10 atoms, 6×6×6 k-mesh): 7 s on 4 vCPUs (Intel Xeon).", "Together these used 64 vCPU-seconds."]}}